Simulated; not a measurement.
{"formula": "Cs6K3AlSb4", "space_group": "P6_3/mmc", "property": "effective masses", "method": {"name": "r²SCAN+rVV10 without spin–orbit coupling or phonons, as the bare bands' conductivity masses, averaged over each edge's carriers at 300 K", "program": "The DFT code and BoltzTraP2 26.3.1", "known_error": "In our tests against HSE06 with spin–orbit coupling, r²SCAN's mean masses were 8% off for the electrons of 12 semiconductors and 13% off for the holes of nine, which were mostly too light."}, "notes": ["A carrier's mass is the harmonic mean over directions.", "The distance to the next band is the least at one k-point, among the states within 0.1 eV of the edge.", "A density-of-states mass gives the effective density of states at 300 K, and can lie under the conductivity mass where a band isn't parabolic.", "Spin–orbit coupling on its heavy atoms can change the masses markedly.", "The remaining notes are on the crystal's structure and ground state.", "Without spin–orbit coupling, a narrow gap in r²SCAN+rVV10 of a compound of Sb, Te, Hg or Tl can be too wide as well as too narrow."], "caution": "Some of these results are doubtful; see the notes after them.", "values": {"electron_mass_mₑ": 0.42, "electron_masses_by_direction_mₑ": {"in the ab plane": 0.31, "along c": 1.4}, "electron_density_of_states_mass_mₑ": 0.48, "effective_density_of_conduction_states_at_300_K_per_cm3": 8.2e+18, "conduction_bottom_at": "Γ", "distance_to_the_next_conduction_band_eV": 0.01, "hole_mass_mₑ": 1.6, "hole_masses_by_direction_mₑ": {"in the ab plane": 1.8, "along c": 1.3}, "hole_density_of_states_mass_mₑ": 1.3, "effective_density_of_valence_states_at_300_K_per_cm3": 3.9e+19, "valence_top_at": "Γ", "distance_to_the_next_valence_band_eV": 0.03}, "structure": {"cell": {"a": 10.948, "c": 11.463}, "sites": [["Cs", "12k", 0.2094, 0.4188, 0.5426], ["K", "6h", 0.1193, 0.2386, 0.25], ["Al", "2c", "1/3", "2/3", 0.25], ["Sb", "2a", 0, 0, 0], ["Sb", "6h", 0.4731, 0.9462, 0.25]], "relaxed_in": "r²SCAN+rVV10", "starting_structure": "a measured one from the Crystallography Open Database"}, "ground_state": {"method": "r²SCAN+rVV10", "program": "dft", "energy_above_hull_meV_per_atom": 0, "magnetic_order": "none"}, "notes_on_the_results": {"notes": ["A check of the slopes at some points suggests that the interpolation makes the electrons about 9% too heavy."]}, "run_times": {"this_property": ["r²SCAN+rVV10 single point with band energies, 6 runs (28 atoms, 18 k-points): from 16 s (bands at 12 k-points) to 2.7 min (bands at 320 k-points) on 16 vCPUs (AMD EPYC), summing to 9.0 min.", "BoltzTraP2, band interpolation and Boltzmann transport (28 atoms, 15 bands, 206 irreducible k-points): 9 s on 4 vCPUs (AMD EPYC).", "Together these used 2.4 vCPU-hours."]}}